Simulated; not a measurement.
{"formula": "MoPd2Au2", "space_group": "P-3m1", "property": "optical response and colour of a metal", "method": {"name": "r²SCAN", "program": "dft", "known_error": "In our tests on 21 metals, its reflectance near 633 nm missed the measured one by 4 percentage points in the median, but by 19 to 28 in copper, TiN and AuAl₂, and in an earlier test by 38 in VN."}, "notes": ["The spectrum is that of independent particles, without local fields or spin–orbit coupling. The free electrons' damping isn't calculated, but taken as 0.1 eV. The transitions between bands are smeared by 0.1 eV, and their lifetimes, which would smooth peaks and dips, are left out.", "A reflectance is a flat surface's at normal incidence, and the colour is that of its mirror reflection in daylight. They and ε are means over polarisations. The film is free-standing and has that mean ε, and the sunlight is AM1.5G. The sphere is far smaller than the wavelength, and a value for a range is a mean over photon energy.", "r²SCAN puts the filled d bands of Au too high, so any transitions from them begin too low, in a true metal by some tenths of an eV.", "The lowest plasmon is taken as the first energy at which ε₁ rises through zero with an ε₂ under 2, or under 5 if that zero is sharp. The strongest peak of energy loss can lie far higher. Over 8 eV ε₁ often grazes zero, so the plasmon can be many eV wide, and another zero could have counted. Its energy hasn't been tested against measurement."], "structure": {"cell": {"a": 2.806, "c": 11.805}, "sites": [["Mo", "1a", 0, 0, 0], ["Pd", "2d", "1/3", "2/3", 0.1859], ["Au", "2d", "1/3", "2/3", 0.6096]], "relaxed_in": "r²SCAN", "starting_structure": "a calculated one from the Alexandria database"}, "values": {"unscreened_plasma_energy_of_free_electrons_eV": 6.76, "least_unscreened_plasma_energy_over_polarisations_eV": 4.74, "polarisation_of_plasmon_and_onset": "across c", "lowest_plasmon_eV": 21.99, "interband_onset_eV": null, "reflectance_percent": {"450 nm": 58, "550 nm": 60, "633 nm": 63, "650 nm": 64}, "permittivity_at_633_nm": {"ε1": -8.5, "ε2": 20}, "interband_ε2": {"0.5 eV": 70, "0.75 eV": 50, "1 eV": 47, "1.25 eV": 32, "1.5 eV": 26, "2 eV": 19, "3 eV": 16, "5 eV": 6.5}, "plasmonic_quality_−ε1/ε2_at_633_nm": 0.43, "colour_CIELAB": {"L*": 82, "a*": 1, "b*": 1, "C*": 1}, "sunlight_absorbed_by_an_opaque_piece_percent": 30, "daylight_through_a_10_nm_film_percent": 21, "width_of_hyperbolic_range_eV": 0.0, "absorption_of_a_small_sphere_in_water_um2_per_um3": {"400 to 700 nm": 14, "700 to 1350 nm": 3.3}, "mean_interband_ε2_from_800_to_2500_nm": 43}, "ground_state": {"method": "r²SCAN", "program": "dft", "energy_above_hull_meV_per_atom": 71, "magnetic_order": "none"}, "notes_on_the_results": {"notes": ["The free electrons' plasma energy is 6.76 eV (7.6 across c and 4.7 along c). The plasmon is given for light polarised across c, where the crystal conducts best. That polarisation's ε₁ first rises through zero at 10.21 eV, but with an ε₂ of 2.1 that is too damped to count as a plasmon. With such a loss a zero counts only if its width is under a fifth of its energy, and this one's width is 6.40 eV. The lowest zero that is sharp, or has little loss, is the plasmon at 21.99 eV.", "For light polarised across c, the ε₂ of the transitions between bands is already over 1 at 0.3 eV, the lowest energy that is looked at, so no onset is given. A clear window, in which it stays under 1 just above the plasmon, is looked for only where the plasmon lies under 5 eV.", "The absorption of a small sphere of it in water has no strong, clear peak between 0.5 and 5 eV, but rises to 82 μm² per μm³ by 5 eV. The sphere's plasmon needs ε₁ near −3.5 and a small ε₂.", "From 0.83 eV to 0.99 eV, ε₁ is negative for one polarisation and positive for another. But to count as hyperbolic it has to be larger in size than ε₂ in both, and no such range is 0.05 eV wide. Within that stretch it comes nearest at 0.88 eV, where ε is −68 + 58i across c and 4.9 + 55i along c."]}, "run_times": {"this_property": ["r²SCAN single point with independent-particle optics (5 atoms, 900 k-points, 88 bands, k·p interpolation between the k-points): 93 s on 4 vCPUs (Intel Xeon)."]}}